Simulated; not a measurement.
{"formula": "Ni4IrSn", "space_group": "C2/m", "property": "electric field gradients and quadrupole couplings", "method": {"name": "r²SCAN", "program": "our DFT code", "known_error": "These runs use our DFT code's usual PAW data, as the ground state did."}, "notes": ["The gradients are for atoms at rest. Vzz is the tensor's principal value of largest size. A coupling is the size of eQVzz/h, for the isotope's tabulated quadrupole moment Q (Stone, IAEA, INDC(NDS)-0833, 2021). A site's number counts its element's sites in the structure's order.", "Spin–orbit coupling is left out, which can move the gradients at and beside Ir and Sn. In our tests it moved some heavy elements' by next to nothing, and Bi's in Bi₂Se₃ by over half.", "The gradients are those of the magnetic state, whose order, uneven filling of the orbitals or slight distortion can give a site a gradient or an asymmetry that the structure's symmetry forbids. Where it makes a site's atoms differ, the largest is given. An NQR line leaves out the hyperfine field of that order, which would split it."], "caution": "Some of these results are doubtful; see the notes after them.", "structure": {"cell": {"a": 4.49, "b": 7.807, "c": 4.465, "beta": 105.74}, "sites": [["Ni", "4g", 0, 0.324, 0], ["Ni", "4h", 0, 0.1669, 0.5], ["Ir", "2a", 0, 0, 0], ["Sn", "2d", 0, 0.5, 0.5]], "relaxed_in": "r²SCAN", "starting_structure": "a calculated one from the Alexandria database"}, "values": {"sites": {"Ni1": {"Vzz_1e21_V_per_m2": -2.94, "asymmetry": 0.35, "isotope": "61Ni", "quadrupole_coupling_size_MHz": 11.5, "highest_NQR_line_MHz": 5.88}, "Ni2": {"Vzz_1e21_V_per_m2": -2.92, "asymmetry": 0.57, "isotope": "61Ni", "quadrupole_coupling_size_MHz": 11.4, "highest_NQR_line_MHz": 6.01}, "Ir": {"Vzz_1e21_V_per_m2": 2.96, "asymmetry": 0.74, "Vzz_axis": "along b (towards a neighbouring Ni)", "isotope": "191Ir", "quadrupole_coupling_size_MHz": 58.3, "highest_NQR_line_MHz": 31.7}, "Sn": {"Vzz_1e21_V_per_m2": 5.35, "asymmetry": 0.05}}}, "ground_state": {"method": "r²SCAN", "program": "our DFT code", "energy_above_hull_meV_per_atom": 71, "magnetic_order": "antiferromagnetic", "kind_of_order_is_decided_in_this_method": false}, "notes_on_the_results": {"notes": ["By Löwdin's projections in our DFT code, Ir's d orbitals hold 8.13 electrons, and dxy + dx²−y² − (dxz + dyz)/2 − dz² is +0.14, with z along the axis of Vzz. These counts move charge from anions to cations, so they compare only between sites with like neighbours, and to about 0.03 electron. A positive imbalance makes Vzz more positive, but uneven p orbitals, which aren't counted, often outweigh it.", "The gradient at Ir is less sure than the known error says.", "The gradient at Ni1 and Ni2 is less sure than the known error says. In our repeats of gradients over 0.3 × 10²¹ V/m² that passed our other checks, our DFT code's and VASP's sizes differed by over a quarter at 17 of 48 sites of Ni, against 4% of the sites of most other elements.", "At Ni1, Ni2 and Sn, a coarser mesh of k-points may change the gradient by up to a quarter, or by 0.04 × 10²¹ V/m² where it is small.", "The remaining notes are on the crystal's structure and ground state.", "The magnetic order is undecided, since the lowest states are too close to rank with confidence. DFT often gives a metal weak moments that the real one lacks, so this one's may not be real.", "The moments vanish in a run with spin–orbit coupling, so the magnetic order that is given may exist only without it."]}, "run_times": {"this_property": ["Our DFT code, r²SCAN single point with electric field gradients (12 atoms, 1,152 k-points, spin-polarised): 1.8 min on 16 vCPUs (Intel Xeon).", "Our DFT code, r²SCAN single point with electric field gradients on a coarser k-mesh as a check (12 atoms, 675 k-points, spin-polarised): 2.0 min on 16 vCPUs (Intel Xeon).", "Our DFT code, r²SCAN single point (12 atoms, 675 k-points, spin-polarised): 53 s on 16 vCPUs (AMD EPYC).", "Together these used 75 vCPU-minutes."]}}